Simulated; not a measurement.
{"formula": "Rb3Ac2PuS6", "space_group": "C2/m", "property": "refractive index and optical absorption", "method": {"name": "r²SCAN+rVV10 by independent particles, moved to HSE06's gap, without excitons, local fields, phonons or spin–orbit coupling", "program": "dft", "known_error": "We have no test on magnets, and in our tests on 54 other crystals with direct gaps over 1.2 eV, it missed the refractive index measured below the gap by 3% on average."}, "notes": ["Spin–orbit coupling, which is left out, splits a partly filled f shell, and may change the gap and this spectrum markedly.", "The onsets share the error of HSE06's gap. We have no test on such magnets, and in our tests on four magnetic dioxides of actinides HSE06 missed the measured gap by 0.3 eV on average.", "The remaining notes are on the crystal's structure and ground state.", "A partly filled 5f shell has several states in r²SCAN, and a calculation can end in one that is up to 0.1 eV per atom above the lowest, with another gap and another ranking of the magnetic orders.", "r²SCAN puts the filled 5f levels of plutonium too high and the empty ones too low, so the real gap may be much wider than r²SCAN's.", "With spin–orbit coupling a gap in r²SCAN+rVV10 is usually too narrow, so it needn't be nearer the real one than the gap without.", "r²SCAN+rVV10 can choose the wrong magnetic order, or give one to a crystal that really has none."], "caution": "Some of these results are doubtful; see the notes after them.", "values": {"refractive_index_at_long_wavelengths": 1.99, "electronic_permittivity": 3.96, "refractive_index_at_589_nm": 2.04, "refractive_index_at_589_nm_by_polarisation": {"nearly perpendicular to the ab plane": 1.97, "along b": 2.08, "at 3° from a": 2.08}, "birefringence_at_long_wavelengths": 0.097, "birefringence_at_589_nm": 0.113, "abbe_number": 25, "onset_of_direct_absorption_at_1_per_μm_eV": 3.78, "onset_above_band_gap_eV": 0.77, "onset_of_direct_absorption_at_10_per_μm_eV": 4.65, "direct_absorption_at_589_nm_per_μm": 0, "efficiency_of_an_ideal_solar_cell_0.5_μm_thick_by_direct_absorption_percent": 0.7}, "structure": {"cell": {"a": 7.541, "b": 13.023, "c": 8.013, "beta": 108.28}, "sites": [["Rb", "2a", 0, 0, 0], ["Rb", "4g", 0, 0.3322, 0], ["Ac", "4h", 0, 0.1666, 0.5], ["Pu", "2d", 0, 0.5, 0.5], ["S", "4i", 0.2484, 0, 0.7031], ["S", "8j", 0.2272, 0.3406, 0.7029]], "relaxed_in": "r²SCAN+rVV10", "starting_structure": "a calculated one from the Alexandria database"}, "ground_state": {"method": "r²SCAN+rVV10", "program": "dft", "energy_above_hull_meV_per_atom": 9, "magnetic_order": "antiferromagnetic", "kind_of_order_is_decided_in_this_method": false}, "notes_on_the_results": {"notes": ["Every transition is moved up by 1.98 eV, which makes the least direct gap 3.02 eV, as in HSE06. That is also its band gap, to within 0.02 eV.", "The transition across r²SCAN+rVV10's least direct gap is forbidden or nearly so: its Kane energy 2|p|²/m is under 0.01 eV. No transition at that point up to 3.0 eV higher has a mean Kane energy of 1 eV.", "Direct absorption that is under 1 per μm, but can still matter in a thick piece, begins at the least direct gap of 3.02 eV.", "Some polarisation reaches 1 per μm at 3.31 eV, but from 3.35 to 3.72 eV none does, and only at 3.85 eV do they all. The first polarisation lies along b and the last at 7° from c, 90° apart. In between, the strongest absorption falls back to 0.00 per μm, at 3.50 eV.", "Up to 10 eV, the mean ε₂, smoothed by 0.1 eV, has peaks of 1.4 at 4.8 eV and 6.1 at 9.3 eV.", "Sunlight (AM1.5G) offers 1.8 mA/cm² above the band gap of 3.01 eV, of which a film 500 nm thick on a mirror, with no reflection at its front, absorbs 0.3. With only the radiative loss of a perfect absorber with that gap, a film's efficiency would be 0.7%. That is as uncertain as the absorption near the edge.", "The shift exceeds the gap that it corrects, so the strength of the absorption near the edge is uncertain. Where that absorption is strong, the index is uncertain too, even at long wavelengths. In a magnet one shift for all transitions is crude, and those within an ion's own shell, which colour many such crystals, are missing. With Pu, spin–orbit coupling could lower the edge by anything from almost nothing to about 1.2 eV, and no value from this spectrum is corrected for that. If p, d or f levels of Pu form a band edge, spin–orbit coupling mixes them, which can brighten a weak or forbidden transition, though not one that parity forbids, and can shrink the spread between polarisations. r²SCAN+rVV10 misplaces the f levels of Pu, so the transitions from or to them are unreliable.", "A weaker band lies below the main absorption, and the onset at 1 per μm may be either's.", "The remaining notes are on the crystal's structure and ground state.", "The ground state's moments on plutonium are the spins alone, without the orbital moments that spin–orbit coupling brings. The real moments on plutonium, and their order, may be quite different, or they may vanish.", "The spins lie 7.5 Å or more apart and hardly couple, so they would be paramagnetic at all but the lowest temperatures."]}, "run_times": {"this_property": ["HSE06 single point with band energies, 2 runs (24 atoms, 9 k-points, bands at 3 k-points, spin-polarised): 9.4 to 12 min each on 32 vCPUs (Intel Xeon).", "PBEsol+U single point, 2 runs (24 atoms, 4 k-points, spin-polarised): 16 to 43 s each on 4 vCPUs (Intel Xeon).", "PBEsol+U search for the lowest filling of the orbitals (24 atoms, 4 k-points, spin-polarised, light settings): 2.1 min on 4 vCPUs (Intel Xeon).", "r²SCAN+rVV10 single point with independent-particle optics, 2 runs (24 atoms, 72 k-points, spin-polarised): 3.0 min (1 k-point for the optics, 111 empty bands) and 37 min (202 empty bands, k·p interpolation between the k-points) on 16 vCPUs.", "Together these used 22 vCPU-hours."]}}